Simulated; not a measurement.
{"formula": "Ac(OH)2I", "space_group": "P2_1/m", "property": "relaxed structure and formation energy", "method": {"name": "r²SCAN+rVV10", "program": "dft", "known_error": "On layered crystals in our tests, it missed measured formation enthalpies by 0.08 eV per atom and volumes by 1.9% on average."}, "notes": ["The values with spin–orbit coupling rest on a further run, with no atom moved. All the others leave it out.", "The hull is built from a list of measured and predicted phases of these elements, in the same method. Most of those were relaxed by a learned potential and then loosely by DFT, which in a few left the potential's cell as it was.", "The formation energy leaves out zero-point energy, which matters with so much hydrogen.", "A label such as O1 counts that element's sites, in the structure's order.", "The formation energy is relative to fcc Ac, O₂ molecules, H₂ molecules and solid I₂.", "Our list of phases has no other structure of this formula, so none was compared.", "Actinium has no stable isotope, so this crystal is radioactive.", "The gap in r²SCAN+rVV10 is typically 20 to 30% too narrow, by our tests.", "With spin–orbit coupling a gap in r²SCAN+rVV10 is usually too narrow, so it needn't be nearer the real one than the gap without."], "values": {"formation_energy_eV_per_atom": -2.156, "energy_above_hull_meV_per_atom": 0, "cohesive_energy_eV_per_atom": 4.77, "band_gap_eV": 4.19, "gap_is_direct": true, "least_direct_gap_eV": 4.19, "density_g_per_cm3": 6.44, "volume_Å3_per_atom": 16.68, "magnetic_order": "none", "formation_energy_with_spin_orbit_eV_per_atom": -2.149, "band_gap_with_spin_orbit_eV": 3.88, "least_direct_gap_with_spin_orbit_eV": 3.88, "dimensions_of_bonding": 3, "is_polar": false, "nearest_neighbours_Å": {"O–H": 0.97, "Ac–O": 2.53, "H–I": 2.92}, "neighbours": {"Ac": "6 O at 2.53 to 2.68 Å and 3 I (2 at 3.52 and 1 at 3.58 Å) [1 more I at 4.27 Å]", "O1": "1 H at 0.97 Å and 3 Ac (1 at 2.53 and 2 at 2.68 Å)", "O2": "1 H at 0.97 Å and 3 Ac (2 at 2.60 and 1 at 2.63 Å)", "H1": "1 O at 0.97 Å, facing 2 I at 2.92 Å (O–H···I 126°)", "H2": "1 O at 0.97 Å, facing 2 I at 3.03 Å (O–H···I 111°)", "I": "2 H at 2.92 Å (bonded to other atoms) and 3 Ac (2 at 3.52 and 1 at 3.58 Å)"}, "lowest_mixture_of_other_formulas": [{"formula": "H2O", "space_group": "R-3", "share_of_atoms": 0.5, "formation_energy_eV_per_atom": -1.067, "structure_is_from": "the Materials Project"}, {"formula": "AcOI", "space_group": "P4/nmm", "share_of_atoms": 0.5, "formation_energy_eV_per_atom": -3.106, "structure_is_by_analogy": true}], "energy_above_that_mixture_meV_per_atom": -70}, "structure": {"cell": {"a": 6.69, "b": 4.247, "c": 7.745, "beta": 114.56}, "sites": [["Ac", "2e", 0.1906, 0.25, 0.3848], ["O", "2e", 0.0687, 0.25, 0.6536], ["O", "2e", 0.604, 0.25, 0.4329], ["H", "2e", 0.1865, 0.25, 0.7801], ["H", "2e", 0.5957, 0.25, 0.305], ["I", "2e", 0.7189, 0.25, 0.9383]], "relaxed_in": "r²SCAN+rVV10", "before_relaxation": {"source": "a guess, made by putting other elements into a structure that a learned potential had relaxed, and scaling its cell", "space_group": "P2_1/m", "cell": {"a": 6.653, "b": 3.929, "c": 7.814, "beta": 106.2}, "sites": [["Ac", "2e", 0.2184, 0.25, 0.4097], ["O", "2e", 0.0471, 0.25, 0.645], ["O", "2e", 0.6077, 0.25, 0.4292], ["H", "2e", 0.1395, 0.25, 0.7734], ["H", "2e", 0.6127, 0.25, 0.3], ["I", "2e", 0.7214, 0.25, 0.9209]]}}, "notes_on_the_results": {"notes": ["DFT reaches this structure both by itself and after a learned potential has taken the relaxation's first steps. No distortion of lower symmetry was looked for, except any that an order of spins or orbitals brings, so the crystal may be unstable against one.", "Through its 6 O and 3 I, Ac shares faces with 2 Ac, and edges with 6 Ac.", "The crystal's strongest bonds, judged by their lengths, formed layers before its relaxation, and now form a three-dimensional network. A bond that joins them, Ac–I, has shortened from 4.30 to 3.58 Å.", "No moments survive from a start with parallel spins.", "The band gap is direct, at Γ."]}, "run_times": {"relaxation_and_ground_state": ["The learned potential PET-MAD, first guess at the structure, which DFT may not use (12 atoms): 14 s on 4 vCPUs (Intel Xeon).", "r²SCAN+rVV10 single point, 3 runs (12 atoms): from 25 s (36 k-points) to 78 s (50 k-points, spin-polarised) on 4 vCPUs (Intel Xeon), summing to 3.0 min.", "r²SCAN+rVV10 single point (12 atoms, 200 k-points): 15 s on 16 vCPUs (Intel Xeon).", "r²SCAN+rVV10 relaxation, 2 runs (12 atoms): 9 s (36 k-points, 2 steps) and 1.7 min (48 k-points, 9 steps) on 16 vCPUs (Intel Xeon).", "r²SCAN+rVV10 relaxation (12 atoms, 32 k-points, 12 steps): 3.0 min on 4 vCPUs (Intel Xeon).", "r²SCAN+rVV10 single point with band energies (12 atoms, 48 k-points, bands at 100 k-points): 7 s on 16 vCPUs (AMD EPYC).", "r²SCAN+rVV10 single point with band energies (12 atoms, 48 k-points, bands at 5 k-points): 31 s on 4 vCPUs (Intel Xeon).", "r²SCAN+rVV10+SOC single point with band energies, 2 runs (12 atoms, 36 k-points): 42 s (bands at 11 k-points) and 3.5 min (with a search for the band edges over many further k-points) on 16 vCPUs (Intel Xeon).", "Together these used 2.2 vCPU-hours."]}}